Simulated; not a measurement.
{"formula": "La3CoIn3Ge2", "space_group": "P-62m", "property": "relaxed structure and formation energy", "method": {"name": "r²SCAN", "program": "dft", "known_error": "On magnetic metals in our tests, it missed measured formation enthalpies by 0.08 eV per atom and volumes by 2% on average. Its competing phases and elements may have used any of our builds. Put on one zero, their energies agreed within 0.13 meV per atom in nine of ten, but about one magnetic run in fifty ended in another state."}, "notes": ["A learned potential took the relaxation's first steps, and DFT finished it. No distortion of lower symmetry was looked for, except any that an order of spins or orbitals brings, so the crystal may be unstable against one.", "The hull is built from a list of measured and predicted phases of these elements, in the same method. Most of those were relaxed by a learned potential and then loosely by DFT, which in a few left the potential's cell as it was.", "In our tests the cohesive energies of 22 transition metals missed by 0.4 eV per atom on average, and a compound carries its elements' errors in proportion.", "The states at the Fermi level are averaged over about 0.1 eV.", "Our list of phases has no other structure of this formula, so none was compared.", "r²SCAN puts the magnetic metals Cr, Fe and Co too low in energy beside many of their compounds, so one that has been made can seem unstable, most of all where that element is among its competing phases. In our tests, the formation energies of CoSb, Co₂P, Zr₂Co, HfCo₂, FeGe, FeSi and Cr₃Si lay about 0.1 to 0.2 eV per atom above measured ones, but those of Pt's alloys with Cr or Fe (CrPt₃, FePt, FePt₃ and Fe₃Pt) lay about as far below.", "r²SCAN can give a metal moments that are too large, or that the real one lacks, and can choose the wrong order."], "structure": {"cell": {"a": 7.553, "c": 4.447}, "sites": [["La", "3f", 0.3998, 0, 0], ["Co", "1a", 0, 0, 0], ["In", "3g", 0.7654, 0, 0.5], ["Ge", "2d", "1/3", "2/3", 0.5]], "relaxed_in": "r²SCAN", "before_relaxation": {"source": "a calculated one from the Alexandria database", "space_group": "P-62m", "cell": {"a": 7.557, "c": 4.44}, "sites": [["La", "3f", 0.3989, 0, 0], ["Co", "1a", 0, 0, 0], ["In", "3g", 0.7664, 0, 0.5], ["Ge", "2d", "1/3", "2/3", 0.5]]}}, "values": {"formation_energy_eV_per_atom": -0.679, "energy_above_hull_meV_per_atom": 27, "cohesive_energy_eV_per_atom": 4.18, "band_gap_eV": 0.0, "states_at_fermi_level_per_eV_per_atom": 0.32, "unenhanced_sommerfeld_coefficient_mJ_per_K2_per_mol_of_atoms": 0.75, "density_g_per_cm3": 7.3, "volume_Å3_per_atom": 24.41, "magnetic_order": "antiferromagnetic", "kind_of_order_is_decided_in_this_method": true, "net_moment_μB_per_formula_unit": 0.0, "dimensions_of_bonding": 3, "is_polar": false, "nearest_neighbours_Å": {"Co–In": 2.84, "In–Ge": 2.96, "La–Co": 3.02}, "neighbours": {"La": "1 Co at 3.02 Å, 4 Ge at 3.20 Å, 6 In (4 at 3.44 and 2 at 3.55 Å) and 4 La at 4.00 Å", "Co": "6 In at 2.84 Å and 3 La at 3.02 Å", "In": "2 Co at 2.84 Å, 2 Ge at 2.96 Å, 2 In at 3.07 Å and 6 La (4 at 3.44 and 2 at 3.55 Å)", "Ge": "3 In at 2.96 Å and 6 La at 3.20 Å"}, "lowest_mixture_of_other_formulas": [{"formula": "La2InGe2", "space_group": "P4/mbm", "share_of_atoms": 0.556, "formation_energy_eV_per_atom": -0.868, "structure_is_from": "the Materials Project"}, {"formula": "LaIn2", "space_group": "Imma", "share_of_atoms": 0.333, "formation_energy_eV_per_atom": -0.67, "structure_is_from": "the Materials Project"}, {"formula": "Co", "share_of_atoms": 0.111}], "energy_above_that_mixture_meV_per_atom": 27}, "notes_on_the_results": {"notes": ["The formation energy is relative to double hcp La, ferromagnetic fcc Co (lower in r²SCAN than its usual form), tetragonal In and diamond Ge."]}, "run_times": {"relaxation_and_ground_state": ["The learned potential PET-OMat, first guess at the structure, which DFT may not use (9 atoms): 9 s on 4 vCPUs (AMD EPYC).", "r²SCAN single point, 6 runs: from 13 s (9 atoms, 45 k-points, spin-polarised) to 54 s (9 atoms, 539 k-points, spin-polarised) on 4 vCPUs (AMD EPYC), summing to 2.7 min.", "r²SCAN single point, 3 runs (18 atoms, spin-polarised): from 23 s to 31 s (both of those: 144 k-points, light settings) on 16 vCPUs, summing to 82 s.", "r²SCAN relaxation, 2 runs (spin-polarised): 19 s (9 atoms, 225 k-points, 5 steps) and 27 s (18 atoms, 5×5×5 k-mesh, 4 steps) on 16 vCPUs (AMD EPYC).", "r²SCAN single point with band energies (18 atoms, 294 k-points, bands at 72 k-points, spin-polarised): 81 s on 16 vCPUs (AMD EPYC).", "Together these used 67 vCPU-minutes."]}}